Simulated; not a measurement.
{"formula": "FeS2", "space_group": "Pnnm", "property": "point defect", "of": {"defect": "Fe vacancy"}, "method": {"name": "HSE06 supercell at one k-point, with the atoms held where r²SCAN left them after a search in PBEsol, and corrected for its size", "program": "VASP 6.6.1, with our DFT code for the band gap and the permittivities, and pydefect 0.10.1 for the correction"}, "notes": ["Charges from +4 to −2 were calculated, in a supercell of 60 atoms whose images lie 9.7 Å apart. There, at one mean-value k-point, away from Γ, VASP relaxed 22 defect structures with PBEsol, and then, with r²SCAN, the best at each charge that the defect held. A relaxation stops, often at its first step in the second functional, once it is predicted to gain under 4 meV more in the first or 8 meV in the second, and that gain is counted. One that runs out of steps may have up to 50 meV left. The size correction (after Kumagai and Oba) uses a static permittivity of 16 to 20 by axis.", "Each charge's spin was chosen at a k-point that splits degenerate levels, and in PBEsol unless another came close there, so a higher one may be the true one.", "HSE06 may make the gap of a non-magnetic compound of Fe far too wide, as it does pyrite's by over 1 eV, so levels may lie nearer one edge or both than is given.", "The remaining notes are on the crystal's structure and ground state.", "The gap in r²SCAN is typically 20 to 30% too narrow, by our tests."], "caution": "Some of these results are doubtful; see the notes after them.", "structure": {"cell": {"a": 4.431, "b": 5.401, "c": 3.379}, "sites": [["Fe", "2a", 0, 0, 0], ["S", "4g", 0.201, 0.3778, 0]], "relaxed_in": "r²SCAN", "starting_structure": "a measured one from the Crystallography Open Database"}, "values": {"host_band_gap_eV": 2.24}, "ground_state": {"method": "r²SCAN", "program": "our DFT code", "energy_above_hull_meV_per_atom": 0, "magnetic_order": "none"}, "notes_on_the_results": {"notes": ["VASP then ran HSE06 on seven of the defect's structures and on the perfect cell, with the atoms held. Those are the states that were stable in r²SCAN or might become so, and the hybrid hasn't tested any other charge. The valence-band top is the perfect cell's highest level, moved by r²SCAN's step from its k-point to the true top, and the gap of 2.2 eV is HSE06's by our DFT code.", "A charge of +4 isn't counted, since its last carriers may belong to the host, and stay near the defect only in so small a cell. But it may be a real state of the defect.", "As the Fermi level rises through the gap, the defect's charge seems to go from +4 to +2, then +1, then 0, then −1, then −2. (+4/+2) isn't settled, and came out 0.24 eV above the valence-band top and 2.00 eV below the conduction-band bottom. It takes more than one electron at once (negative U), and there the charge +3 lies 0.15 eV higher. (+2/+1) isn't settled, and came out 0.40 eV above the valence-band top and 1.84 eV below the conduction-band bottom. (+1/0) isn't settled, and came out 0.70 eV above the valence-band top and 1.54 eV below the conduction-band bottom. (0/−1) isn't settled, and came out 1.10 eV above the valence-band top and 1.14 eV below the conduction-band bottom. (−1/−2) isn't settled, and came out 1.18 eV above the valence-band top and 1.05 eV below the conduction-band bottom.", "Counting from the valence-band top, the study from r²SCAN's energies, in the same gap, has (+2/+1) at 0.41 eV; (+1/0) at 0.61 eV; (0/−1) at 1.00 eV; (−1/−2) at 1.15 eV.", "At a charge of 0, with two unpaired electrons and 85% of the atoms' spin on two Fe, its 6 nearest S (at first 2.24 Å away) move about 0.05 Å outwards. At a charge of −1, with one unpaired electron and 83% of the atoms' spin on one Fe, its 6 nearest S (at first 2.24 Å away) move about 0.05 Å outwards. At a charge of +1, with three unpaired electrons and 86% of the atoms' spin on three Fe, its 6 nearest S (at first 2.24 Å away) move about 0.05 Å outwards. At a charge of −2, its 6 nearest S (at first 2.24 Å away) move by under 0.05 Å on average. At a charge of +2, with two unpaired electrons and 85% of the atoms' spin on four Fe, its 6 nearest S (at first 2.24 Å away) move about 0.1 Å outwards.", "At a charge of +3, HSE06 leaves a force of 1.4 eV/Å, net of any in the perfect cell, on an atom of a localised state that misses being stable by 0.15 eV, so that state might gain up to some tenths of an eV by relaxing.", "At a charge of +4 the host's own atoms have taken moments in the hybrid, which the runs without spin lack. That can make it far too stable, so these levels and energies can't be trusted. That near the valence-band top, and at so high a charge, (+4/+2) may not lie in the gap at all, given the error of the correction for the cell's size.", "The study in r²SCAN has these doubts, which the hybrid hasn't tested. Two or more of the vacancy's holes can bond the anions around it in many ways, and the search began from few of those. In our tests on cations' vacancies a wider one lowered some states by over 1 eV, and changed the stable charges of 25 of 38, mostly by adding a positive one low in the gap. So at the charges that hold that many holes the energy may be too high, and a stable charge or a level may be missing or wrong."], "on_the_method": {"known_error": "This sort of defect wasn't checked systematically, but donors' levels deeper than 0.1 eV were 0.3 eV from measured ones on average, and anion vacancies' 0.5 eV."}}, "run_times": {"this_property": ["Our DFT code, r²SCAN single point (6 atoms, 120 k-points): 3 s on 4 vCPUs (Intel Xeon 6975P-C).", "Our DFT code, HSE06 single point with band energies (6 atoms, 250 k-points, bands at 10 k-points): 1.9 min on 16 vCPUs (Intel Xeon).", "Our DFT code, r²SCAN single point with band energies (6 atoms, 324 k-points, bands at 4 k-points): 12 s on 4 vCPUs (AMD EPYC 7R43).", "Our DFT code, r²SCAN DFPT Γ-point phonons, permittivity and Born charges with their ground state (6 atoms, 200 k-points, further k-points of its own for the field's response): 47 s on 4 vCPUs (Intel Xeon Platinum 8275CL).", "pydefect, finite-size charge corrections, 30 runs: 2 to 4 s each on 4 vCPUs, summing to 76 s.", "Its runs, timed or not, include those on the perfect crystal, and the semilocal search for the defect's structures."]}}